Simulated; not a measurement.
{"formula": "ScAlN2", "space_group": "Pmc2_1", "property": "point defect", "of": {"defect": "interstitial N"}, "method": {"name": "r²SCAN supercell at one k-point, searched from several starting structures in PBEsol, relaxed in VASP, given its energies by single points in our DFT code, corrected for its size, and set against HSE06's band edges", "program": "VASP 6.6.1 for the supercells' structures, with our DFT code for their energies, our DFT code for the band edges and the permittivity, our DFT code for the search for higher spins, and pydefect 0.10.1 for the correction", "known_error": "This sort of defect wasn't checked systematically, but donors' levels deeper than 0.1 eV were 0.4 eV from measured ones on average, and anion vacancies' 0.6 eV; formation energies were 0.5 eV off for Schottky and Frenkel pairs, nearly all in halides, and a like calculation of neutral oxygen vacancies was 0.8 eV off. All those tests but the oxygen vacancies' had VASP's energies for the supercells, and not our DFT code's. For those energies the cells weren't relaxed again in our DFT code, which would usually change the energies only slightly. A capture's relaxation and emission peak are more sensitive to that."}, "notes": ["Charges from +3 to −3 were calculated, in a supercell of 64 atoms whose images lie 9.9 Å apart. There, at one mean-value k-point, away from Γ, VASP relaxed 24 defect structures with PBEsol, and then, with r²SCAN, the best at each charge that the defect held. A relaxation stops, often at its first step in the second functional, once it is predicted to gain under 4 meV more in the first or 8 meV in the second, and that gain is counted. One that runs out of steps may have up to 50 meV left. The size correction (after Kumagai and Oba) uses a static permittivity of 9.8 to 15.4 by axis.", "The remaining notes are on the crystal's structure and ground state.", "The gap in r²SCAN is typically 20 to 30% too narrow, by our tests."], "caution": "Some of these results are doubtful; see the notes after them.", "values": {"host_band_gap_eV": 4.22, "stable_charges": null, "transition_levels": [{"charges": "+2/+1", "above_valence_band_eV": null, "below_conduction_band_eV": null}, {"charges": "+1/0", "above_valence_band_eV": 1.23, "below_conduction_band_eV": 2.99}, {"charges": "0/-1", "above_valence_band_eV": 1.79, "below_conduction_band_eV": 2.43}, {"charges": "-1/-3", "above_valence_band_eV": 3.6, "below_conduction_band_eV": 0.63}], "formation_energy_with_fermi_level_at_valence_band_top_eV": {"+2": null, "+1": 1.6, "0": null, "-1": 4.63, "-2": 9.06, "-3": 11.82}, "formation_energy_with_fermi_level_in_mid_gap_eV": 2.51, "growth_for_these_energies": {"favours_the_defect": "most", "chemical_potentials_from_elements_at_0_K_eV": {"N": -1.03}, "in_equilibrium_with": ["the phases into which the crystal would decompose, in its place", "N₂ gas at 1000 K and 1 bar"]}, "opposite_growth": {"chemical_potentials_from_elements_at_0_K_eV": {"N": -3.06}, "in_equilibrium_with": ["the phases into which the crystal would decompose, in its place", "solid ScN from the Materials Project", "solid ScAl₃ from the Materials Project"], "adds_to_formation_energy_eV": 2.02}, "unpaired_electrons": {"+2": 1, "+1": null, "0": null, "-1": 0, "-3": 0}}, "structure": {"cell": {"a": 3.323, "b": 5.904, "c": 4.952}, "sites": [["Sc", "2a", 0, 0.1755, 0], ["Al", "2b", 0.5, 0.3403, 0.4814], ["N", "2a", 0, 0.1831, 0.5643], ["N", "2b", 0.5, 0.3594, 0.1015]], "relaxed_in": "r²SCAN", "starting_structure": "an ordered model of a disordered alloy, made by putting other elements into a structure from the Materials Project or the Crystallography Open Database and relaxing it with the learned potential PET-OMat"}, "ground_state": {"method": "r²SCAN", "program": "our DFT code", "energy_above_hull_meV_per_atom": 197, "magnetic_order": "none"}, "notes_on_the_results": {"notes": ["Aligned by the mean electrostatic potential, HSE06's valence-band top lies 0.62 eV below r²SCAN's, and its conduction-band bottom 0.20 eV above r²SCAN's, whose gap is 3.41 eV with the supercell's settings. Unless it is said below, a deep level stays put while those edges move, so its depth changes by that edge's shift.", "The formation energies and levels are from single points in our DFT code with r²SCAN, at the same k-point, on the structures that VASP relaxed: the perfect cell's and the defect's at charges of +3, +2, +1, 0, −1, −2 and −3, and also as the trapped hole distorts it. The elements' energies are our DFT code's too, as the chemical potentials are. The structures, the spins, the orbitals that decide which states count and the relaxation that follows a capture are VASP's. So are r²SCAN's own gap and band edges above.", "The level (−1/−3) takes more than one electron at once (negative U), and there the charge −2 lies 0.84 eV higher.", "At a charge of −3, it has 2 Al at 1.99 to 2.32 Å and 4 Sc at 2.11 to 2.20 Å. At a charge of −1, it has 1 N at 1.49 Å, and one N atom has moved 0.8 Å away from it. At a charge of 0, with one unpaired electron and 71% of the atoms' spin on two N, it has 1 N at 1.38 Å, and one N atom has moved 0.7 Å away from it. At a charge of +1, with two unpaired electrons and 75% of the atoms' spin on two N, it has 1 N at 1.28 Å. At a charge of +2, with one unpaired electron and 74% of the atoms' spin on two N, it has 1 N at 1.20 Å.", "At a charge of +3 it or the atoms near it can rearrange, but the best such structure that was found seems to miss being stable by 0.21 eV (which isn't settled) where it comes nearest: it has 1 N at 1.16 Å.", "These energies put the crystal 197 meV per atom above its competing phases of other formulas, so it is taken as level with them, which narrows the chemical potentials' range or fixes them. From its element at 0 K, whatever else that would form, it costs 1.03 eV less.", "Where a closed shell's last filled and first empty orbitals lay close in energy and were at least partly localised, our DFT code relaxed it in r²SCAN both without spin and as a triplet. For the charge of +3, where they lay 0.52 eV apart, the triplet puts a hole into the valence band, and so isn't counted as a state of the defect; its total energy is 0.11 eV higher than the closed shell's. With the true, wider gap the defect might hold such a triplet, so the spin at +3 is unsure in r²SCAN. For the charge of +1, where they lay 0.83 eV apart, the triplet was then relaxed in VASP too, and there it lies 0.12 eV lower than the closed shell, and so takes its place. So the spin at +1 is unsure in r²SCAN. No state with opposed spins and no net moment was sought.", "This method gives each carrier all of its band edge's move from r²SCAN to HSE06, or none of it, though a carrier may really take a part. Carriers that several atoms near the defect share are given none, which may leave the calculated state too low at a charge of +3, +2, +1 and 0. So the energy at a charge of +3 or +2 turns on that, and isn't settled. That leaves the list of stable charges and the level (+2/+1) unsettled.", "These numbers aren't settled, and are only for information. With the Fermi level at the valence-band top, the formation energy came out at 1.21 eV at a charge of +3 and 1.00 eV at +2. Counted from the valence-band top, the runs put the level (+2/+1) at 0.60 eV.", "N₂ is taken as no richer than at 1000 K and 1 bar, and all else is at 0 K. With the Fermi level near enough to the conduction-band bottom its energy is below zero, so it would form until it had pushed the Fermi level back. No growth is in equilibrium with so unstable a crystal. Its own atoms' chemical potentials are on average 0.20 eV higher than those that are used, and one element's may be several times that, which would shift the formation energies, but not the levels.", "Each charge's spin was chosen in PBEsol, unless a triplet was run as above, and at a k-point that splits degenerate levels, so a higher one may be the true one. Only its likeliest places were calculated, so a lower one may have been missed. Only the nearest neighbours are listed, so longer bonds may be left out. HSE06 often makes so wide a gap too narrow, by a few tenths of an eV or, in the widest, by over 2 eV, so levels may lie further from one edge or both than is given, and one just inside the true gap may be missed. The edges' error also passes into the formation energies of charged states, and of those with a shallow or localised carrier.", "At some charges this defect may be lower with a carrier that traps itself beside it, since such a trap wasn't sought at every charge. So the values that this is likeliest to change aren't given, and the others are for the structures that were found.", "The remaining notes are on the crystal's structure and ground state.", "Another structure of this formula, one from the Materials Project in space group Pna2_1, lies 20 meV per atom below the crystal."]}, "run_times": {"this_property": ["Our DFT code, r²SCAN single point, 10 runs: from 6 s (8 atoms, 90 k-points) to 39 s (65 atoms, 1 k-point, spin-polarised) on 4 vCPUs (Intel Xeon), summing to 4.7 min.", "Our DFT code, HSE06 single point with band energies (8 atoms, 64 k-points, bands at 2 k-points): 16 s on 16 vCPUs (AMD EPYC).", "Our DFT code, r²SCAN single point with band energies, 2 runs (8 atoms, 250 k-points): 10 s (bands at 4 k-points) and 21 s (bands at 18 k-points) on 4 vCPUs (Intel Xeon).", "Our DFT code, r²SCAN DFPT Γ-point phonons, permittivity and Born charges with their ground state (8 atoms, 90 k-points, further k-points of its own for the field's response): 10 s on 16 vCPUs (AMD EPYC).", "pydefect, finite-size charge corrections, 40 runs: 2 to 4 s each on 4 vCPUs, summing to 94 s.", "Our DFT code, r²SCAN relaxation of a supercell's atoms, to compare its spins, 4 runs (65 atoms, 1 k-point): from 25 s (2 steps) to 2.8 min (spin-polarised, 5 steps) on 4 vCPUs (Intel Xeon), summing to 6.5 min.", "Its runs, timed or not, include those on the perfect crystal, and any on an element, but not those behind its hull of competing phases."]}}